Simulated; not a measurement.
{"material": "amorphous Tm₂O₃ on SiGe", "family": "amorphous insulators on silicon, germanium and other cubic channels", "design": {"channel": "SiGe", "host": "Tm", "guest": null, "share": 0.4, "nitrogen": 0}, "what": "one periodic stack of partly crystallised Tm₂O₃ and SiGe(001), with two interfaces", "formula": "Tm46Ge44O85Si44", "method": "A stack is periodic, with two abrupt interfaces on SiGe(001), and has no native oxide, interlayer, hydrogen or fixed charge. The insulator has just enough extra anions to take the electrons of the faces' cut bonds. The channel is an unstrained, ordered cell of eight atoms, and not a random alloy. The insulator was melted and quenched between the faces by the learned potential PET-MAD, with every mass set to 25 u, under restraints that keep the channel whole, its back bonds free of anions, the anions apart and the film unpolarised. Then r²SCAN relaxed it for up to about eight steps at one k-point, with the channel's inner planes held, and lined up the two sides by the potentials at their atoms. The insulator's edges are medians over 6 cells of the glass alone, which PET-MAD quenched and r²SCAN relaxed. They are from PBE0 with 1/ε∞ of exact exchange, in one snapshot of PET-MAD's zero-point and 300 K vibrations. The channel's edges are HSE06's at r²SCAN's lattice, with the valence edge raised as spin–orbit coupling raises r²SCAN's. The code is our DFT code, but for the channel's lattice and spin–orbit shift and the glass's ε∞, which are VASP's.", "check_against_measurements": {"summary": "This method failed its check, against internal photoemission from one group on 12 channels and photoemission from seven groups on silicon. Between channels, a change in the insulator's conduction edge over the channel's valence edge was 0.68 eV off (root mean square), where 0.5 was allowed and predicting no change gives 0.70. A change of insulator was 0.69 eV off for electrons, against 0.64, and 0.87 for holes, against 0.92. Without silica, both were about twice as far off as predicting no change. Against internal photoemission, the conduction edges of insulators other than silica lay 0.5 eV too low on silicon, on average, and 0.5 eV too high on germanium. Barriers for holes were 0.7 eV too high on average, and Al₂O₃'s and HfO₂'s on silicon 0.9 to 2.3 eV too high. Nine of the alloy channels weren't compared, SiGe among them. The channel's gap, which the barrier for electrons subtracts, is unchecked, as are the density, the permittivity and the bonds.", "properties": {}}, "known_limit": "Where our DFT code holds a lanthanide's 4f shell in the core, it uses pslibrary's PAW files with an added f projector. That projector was set by agreement with VASP, so a repeat in VASP isn't wholly independent.", "caveats": ["The potential feels no long-range field, and it sets where the ions near the interface end up, and so the interface's dipole. Melting eight pairs again in r²SCAN moved their mean barriers by up to 0.7 eV, and the standard errors leave that out.", "A stack has a gap if r²SCAN gives it over 0.3 eV at its one k-point. The others are averaged in, and the mean is unsound if they are the majority.", "The learned potential treated Tm as Lu. DFT has Tm with its 4f shell in the core, so the edges leave out any 4f levels.", "By our own rule, a cell is partly crystallised if its cations' strongest Bragg peak is over half a perfect crystal's. Glassy ones have 0.15 to 0.4 of it, and some lie between.", "The hybrid's gaps of these glasses can miss those of real films by about 2 eV either way. Silica's is 9.9 eV against a measured 8.9 (Afanas'ev and Stesmans, 2000)."], "this_stack": {"electron_barrier_ev": 2.253, "hole_barrier_ev": 2.523, "r2scan_gap_at_one_k_point_ev": 1.086}, "mean_of_all_stacks": {"electron_barrier_ev": 2.409, "hole_barrier_ev": 2.367, "percent_with_a_gap": 100.0}, "partly_crystallised": true, "strongest_bragg_peak_of_the_cations": 0.54, "mean_atom_of_the_channel_faces": {"bonds_to_insulator_anions": 2.0, "bonds_to_insulator_cations": 0.0, "bonds_along_the_face": 0.0, "share_with_under_four_bonds": 0.0}, "largest_force_left_ev_angstrom": 0.046, "quench_ps": 14.1, "structure_from_learned_potential": {"lattice_angstrom": [[11.106, 0.0, 0.0], [0.0, 11.106, 0.0], [0.0, 0.0, 30.379]], "sites_fractional": [["Si", 0.0226, 0.0298, 0.4555], ["Ge", 0.2402, 0.2333, 0.4597], ["Si", 0.0101, 0.5337, 0.4486], ["Ge", 0.2294, 0.7385, 0.4586], ["Si", 0.5058, 0.0198, 0.4569], ["Ge", 0.7248, 0.2243, 0.4494], ["Si", 0.5124, 0.5478, 0.4734], ["Ge", 0.7304, 0.7506, 0.4583], ["Si", 0.1236, 0.3802, 0.4134], ["Ge", 0.375, 0.1264, 0.4096], ["Si", 0.124, 0.8847, 0.4119], ["Ge", 0.3855, 0.6308, 0.4159], ["Si", 0.6063, 0.3892, 0.4199], ["Ge", 0.8769, 0.119, 0.4062], ["Si", 0.6109, 0.8795, 0.4124], ["Ge", 0.8728, 0.6443, 0.4074], ["Si", 0.0054, 0.2529, 0.3657], ["Ge", 0.249, 0.0008, 0.3647], ["Si", 0.0064, 0.7598, 0.3646], ["Ge", 0.253, 0.5024, 0.3681], ["Si", 0.5035, 0.257, 0.3678], ["Ge", 0.7434, 0.994, 0.3646], ["Si", 0.5009, 0.7511, 0.3661], ["Ge", 0.7423, 0.5007, 0.3687], ["Si", 0.1223, 0.125, 0.3199], ["Ge", 0.3778, 0.375, 0.3199], ["Si", 0.1223, 0.625, 0.3199], ["Ge", 0.3778, 0.875, 0.3199], ["Si", 0.6223, 0.125, 0.3199], ["Ge", 0.8778, 0.375, 0.3199], ["Si", 0.6223, 0.625, 0.3199], ["Ge", 0.8778, 0.875, 0.3199], ["Si", 0.0027, 0.0, 0.2742], ["Ge", 0.2472, 0.25, 0.2742], ["Si", 0.0027, 0.5, 0.2742], ["Ge", 0.2472, 0.75, 0.2742], ["Si", 0.5027, 0.0, 0.2742], ["Ge", 0.7472, 0.25, 0.2742], ["Si", 0.5027, 0.5, 0.2742], ["Ge", 0.7472, 0.75, 0.2742], ["Si", 0.1223, 0.375, 0.2285], ["Ge", 0.3778, 0.125, 0.2285], ["Si", 0.1223, 0.875, 0.2285], ["Ge", 0.3778, 0.625, 0.2285], ["Si", 0.6223, 0.375, 0.2285], ["Ge", 0.8778, 0.125, 0.2285], ["Si", 0.6223, 0.875, 0.2285], ["Ge", 0.8778, 0.625, 0.2285], ["Si", 0.0027, 0.25, 0.1828], ["Ge", 0.2472, 0.0, 0.1828], ["Si", 0.0027, 0.75, 0.1828], ["Ge", 0.2472, 0.5, 0.1828], ["Si", 0.5027, 0.25, 0.1828], ["Ge", 0.7472, 0.0, 0.1828], ["Si", 0.5027, 0.75, 0.1828], ["Ge", 0.7472, 0.5, 0.1828], ["Si", 0.1223, 0.125, 0.1371], ["Ge", 0.3778, 0.375, 0.1371], ["Si", 0.1223, 0.625, 0.1371], ["Ge", 0.3778, 0.875, 0.1371], ["Si", 0.6223, 0.125, 0.1371], ["Ge", 0.8778, 0.375, 0.1371], ["Si", 0.6223, 0.625, 0.1371], ["Ge", 0.8778, 0.875, 0.1371], ["Si", 0.0042, 0.9991, 0.0902], ["Ge", 0.2463, 0.2486, 0.089], ["Si", 0.0029, 0.4966, 0.0907], ["Ge", 0.251, 0.7446, 0.094], ["Si", 0.5064, 0.9991, 0.0923], ["Ge", 0.7487, 0.2462, 0.09], ["Si", 0.5059, 0.4964, 0.09], ["Ge", 0.7504, 0.7451, 0.0894], ["Si", 0.1137, 0.3691, 0.0427], ["Ge", 0.3848, 0.1219, 0.046], ["Si", 0.1272, 0.865, 0.049], ["Ge", 0.3776, 0.6227, 0.0472], ["Si", 0.6246, 0.3712, 0.0428], ["Ge", 0.8778, 0.119, 0.043], ["Si", 0.624, 0.8744, 0.0462], ["Ge", 0.8795, 0.6158, 0.0426], ["Si", 0.9802, 0.2547, 0.9957], ["Ge", 0.2805, 0.9629, 0.0051], ["Si", 0.0183, 0.736, 0.0026], ["Ge", 0.2257, 0.5205, 0.0013], ["Si", 0.5197, 0.2292, 0.9992], ["Ge", 0.7336, 0.0064, 0.9945], ["Si", 0.4954, 0.755, 0.0042], ["Ge", 0.7708, 0.4674, 0.9922], ["O", 0.4261, 0.0625, 0.5966], ["Tm", 0.5397, 0.7675, 0.6509], ["Tm", 0.0294, 0.0694, 0.613], ["O", 0.675, 0.1252, 0.5748], ["Tm", 0.6072, 0.6113, 0.7485], ["Tm", 0.3738, 0.6291, 0.839], ["O", 0.9701, 0.4206, 0.6486], ["O", 0.2188, 0.4606, 0.7241], ["O", 0.773, 0.4415, 0.8344], ["Tm", 0.8541, 0.3531, 0.8908], ["Tm", 0.888, 0.6184, 0.8331], ["O", 0.764, 0.195, 0.7536], ["O", 0.7374, 0.4793, 0.9349], ["O", 0.2479, 0.7796, 0.5163], ["O", 0.2514, 0.4839, 0.8558], ["O", 0.0101, 0.49, 0.7868], ["O", 0.0157, 0.9522, 0.6707], ["O", 0.6423, 0.6176, 0.4825], ["O", 0.3966, 0.8506, 0.9816], ["Tm", 0.3645, 0.8749, 0.907], ["Tm", 0.3772, 0.0781, 0.8226], ["O", 0.2147, 0.7094, 0.6983], ["Tm", 0.8188, 0.0357, 0.5389], ["Tm", 0.6242, 0.3195, 0.7197], ["O", 0.2422, 0.998, 0.9511], ["O", 0.8442, 0.1319, 0.646], ["O", 0.9793, 0.9866, 0.8703], ["O", 0.505, 0.9827, 0.875], ["Tm", 0.1754, 0.8407, 0.6512], ["O", 0.1638, 0.9535, 0.5855], ["Tm", 0.8559, 0.8285, 0.7546], ["O", 0.8071, 0.2129, 0.4983], ["O", 0.5046, 0.482, 0.8718], ["O", 0.267, 0.9626, 0.695], ["Tm", 0.8476, 0.8182, 0.6459], ["O", 0.4487, 0.3134, 0.5806], ["Tm", 0.1289, 0.3324, 0.6787], ["O", 0.8821, 0.3518, 0.9758], ["O", 0.9082, 0.4741, 0.4791], ["O", 0.9383, 0.6992, 0.7033], ["Tm", 0.8926, 0.0927, 0.7114], ["O", 0.9733, 0.9606, 0.4984], ["O", 0.572, 0.1653, 0.681], ["Tm", 0.6029, 0.8317, 0.8297], ["Tm", 0.8392, 0.3013, 0.6137], ["O", 0.7429, 0.9787, 0.937], ["O", 0.1123, 0.4116, 0.5451], ["Tm", 0.5888, 0.1268, 0.907], ["O", 0.4694, 0.2674, 0.9515], ["O", 0.4311, 0.5461, 0.517], ["O", 0.204, 0.251, 0.8856], ["O", 0.8528, 0.6431, 0.6123], ["O", 0.4832, 0.9458, 0.7841], ["O", 0.2495, 0.7359, 0.8808], ["O", 0.2387, 0.2209, 0.7925], ["Tm", 0.1337, 0.5918, 0.9039], ["Tm", 0.5925, 0.3485, 0.8305], ["O", 0.114, 0.6386, 0.979], ["Tm", 0.6095, 0.037, 0.7447], ["O", 0.6056, 0.1226, 0.4737], ["O", 0.4663, 0.5928, 0.62], ["O", 0.001, 0.4698, 0.8796], ["O", 0.2389, 0.9541, 0.7838], ["Tm", 0.3564, 0.8227, 0.7479], ["Tm", 0.3577, 0.3269, 0.7502], ["O", 0.9953, 0.7489, 0.7921], ["O", 0.974, 0.0112, 0.7688], ["O", 0.494, 0.7089, 0.7927], ["Tm", 0.1238, 0.3523, 0.8332], ["Tm", 0.9593, 0.3233, 0.5178], ["O", 0.7442, 0.7019, 0.7868], ["O", 0.2756, 0.21, 0.7033], ["O", 0.4553, 0.6837, 0.7082], ["Tm", 0.099, 0.6316, 0.7484], ["O", 0.7654, 0.9469, 0.7024], ["Tm", 0.3575, 0.3591, 0.9011], ["O", 0.8571, 0.4313, 0.563], ["Tm", 0.8661, 0.0822, 0.8239], ["Tm", 0.8268, 0.5499, 0.6766], ["O", 0.121, 0.6192, 0.4652], ["Tm", 0.8822, 0.3549, 0.7739], ["Tm", 0.1358, 0.8401, 0.8319], ["O", 0.0254, 0.1837, 0.9536], ["O", 0.9765, 0.6523, 0.5366], ["Tm", 0.3218, 0.631, 0.5737], ["O", 0.1011, 0.147, 0.4731], ["O", 0.0164, 0.2415, 0.7249], ["O", 0.4475, 0.9865, 0.5043], ["O", 0.4892, 0.7398, 0.8804], ["O", 0.3123, 0.2321, 0.5117], ["O", 0.1391, 0.7031, 0.5986], ["O", 0.005, 0.7228, 0.8785], ["Tm", 0.5062, 0.164, 0.5449], ["O", 0.2415, 0.4804, 0.6186], ["O", 0.9373, 0.1764, 0.5656], ["Tm", 0.5311, 0.4196, 0.6262], ["O", 0.5153, 0.9415, 0.6859], ["O", 0.7586, 0.4592, 0.7352], ["O", 0.251, 0.9831, 0.8664], ["O", 0.506, 0.1988, 0.7682], ["O", 0.748, 0.7297, 0.8764], ["O", 0.7047, 0.3917, 0.6507], ["Tm", 0.3308, 0.563, 0.6793], ["Tm", 0.1273, 0.0892, 0.9055], ["O", 0.2677, 0.4843, 0.9473], ["O", 0.4571, 0.4033, 0.6886], ["Tm", 0.0349, 0.5389, 0.592], ["O", 0.9528, 0.2546, 0.8322], ["O", 0.691, 0.6823, 0.6854], ["O", 0.4665, 0.2283, 0.8624], ["O", 0.7704, 0.8037, 0.5107], ["O", 0.9464, 0.8187, 0.969], ["O", 0.6204, 0.1277, 0.9831], ["O", 0.7346, 0.9561, 0.7985], ["O", 0.1563, 0.2163, 0.6222], ["Tm", 0.3353, 0.9282, 0.5592], ["Tm", 0.802, 0.616, 0.5436], ["O", 0.5258, 0.4377, 0.7726], ["Tm", 0.1613, 0.0844, 0.7445], ["Tm", 0.0491, 0.8205, 0.5466], ["Tm", 0.6642, 0.04, 0.6391], ["O", 0.3665, 0.7997, 0.6072], ["O", 0.9152, 0.9184, 0.5856], ["Tm", 0.8772, 0.8504, 0.9067], ["Tm", 0.3897, 0.0862, 0.6666], ["Tm", 0.6161, 0.6143, 0.9073], ["O", 0.679, 0.8626, 0.6161], ["Tm", 0.2523, 0.3172, 0.5747], ["O", 0.5717, 0.6766, 0.9704], ["O", 0.2418, 0.7058, 0.7907], ["O", 0.725, 0.2082, 0.8692]]}, "structure_after_r2scan": {"lattice_angstrom": [[11.106, 0.0, 0.0], [0.0, 11.106, 0.0], [0.0, 0.0, 30.379]], "sites_fractional": [["Si", 0.0204, 0.0312, 0.4555], ["Ge", 0.2399, 0.2339, 0.4586], ["Si", 0.0108, 0.5341, 0.4491], ["Ge", 0.2276, 0.7398, 0.4581], ["Si", 0.5072, 0.0212, 0.4555], ["Ge", 0.7269, 0.2257, 0.449], ["Si", 0.5131, 0.5505, 0.4713], ["Ge", 0.7321, 0.7538, 0.4577], ["Si", 0.124, 0.3805, 0.4132], ["Ge", 0.3737, 0.1266, 0.409], ["Si", 0.1225, 0.8855, 0.4123], ["Ge", 0.3844, 0.6348, 0.4154], ["Si", 0.6085, 0.3893, 0.4201], ["Ge", 0.8762, 0.1208, 0.406], ["Si", 0.6119, 0.8794, 0.4118], ["Ge", 0.8737, 0.6453, 0.4075], ["Si", 0.0064, 0.2529, 0.3654], ["Ge", 0.2484, 0.9995, 0.3643], ["Si", 0.0056, 0.7601, 0.3643], ["Ge", 0.2532, 0.5031, 0.3678], ["Si", 0.5038, 0.2574, 0.3675], ["Ge", 0.7441, 0.9943, 0.3641], ["Si", 0.5007, 0.7517, 0.3652], ["Ge", 0.7432, 0.5014, 0.3685], ["Si", 0.1223, 0.125, 0.3199], ["Ge", 0.3778, 0.375, 0.3199], ["Si", 0.1223, 0.625, 0.3199], ["Ge", 0.3778, 0.875, 0.3199], ["Si", 0.6223, 0.125, 0.3199], ["Ge", 0.8778, 0.375, 0.3199], ["Si", 0.6223, 0.625, 0.3199], ["Ge", 0.8778, 0.875, 0.3199], ["Si", 0.0027, 0.0, 0.2742], ["Ge", 0.2472, 0.25, 0.2742], ["Si", 0.0027, 0.5, 0.2742], ["Ge", 0.2472, 0.75, 0.2742], ["Si", 0.5027, 0.0, 0.2742], ["Ge", 0.7472, 0.25, 0.2742], ["Si", 0.5027, 0.5, 0.2742], ["Ge", 0.7472, 0.75, 0.2742], ["Si", 0.1223, 0.375, 0.2285], ["Ge", 0.3778, 0.125, 0.2285], ["Si", 0.1223, 0.875, 0.2285], ["Ge", 0.3778, 0.625, 0.2285], ["Si", 0.6223, 0.375, 0.2285], ["Ge", 0.8778, 0.125, 0.2285], ["Si", 0.6223, 0.875, 0.2285], ["Ge", 0.8778, 0.625, 0.2285], ["Si", 0.0027, 0.25, 0.1828], ["Ge", 0.2472, 0.0, 0.1828], ["Si", 0.0027, 0.75, 0.1828], ["Ge", 0.2472, 0.5, 0.1828], ["Si", 0.5027, 0.25, 0.1828], ["Ge", 0.7472, 0.0, 0.1828], ["Si", 0.5027, 0.75, 0.1828], ["Ge", 0.7472, 0.5, 0.1828], ["Si", 0.1223, 0.125, 0.1371], ["Ge", 0.3778, 0.375, 0.1371], ["Si", 0.1223, 0.625, 0.1371], ["Ge", 0.3778, 0.875, 0.1371], ["Si", 0.6223, 0.125, 0.1371], ["Ge", 0.8778, 0.375, 0.1371], ["Si", 0.6223, 0.625, 0.1371], ["Ge", 0.8778, 0.875, 0.1371], ["Si", 0.0045, 0.998, 0.0908], ["Ge", 0.2469, 0.2483, 0.0897], ["Si", 0.0015, 0.4971, 0.0909], ["Ge", 0.2522, 0.7437, 0.0943], ["Si", 0.5055, 0.9997, 0.0924], ["Ge", 0.7495, 0.2449, 0.0904], ["Si", 0.5052, 0.4966, 0.0904], ["Ge", 0.751, 0.7444, 0.0899], ["Si", 0.1143, 0.369, 0.0437], ["Ge", 0.3821, 0.1215, 0.0455], ["Si", 0.1276, 0.8641, 0.0494], ["Ge", 0.3778, 0.6218, 0.0468], ["Si", 0.6239, 0.37, 0.0434], ["Ge", 0.8785, 0.117, 0.0433], ["Si", 0.6236, 0.873, 0.0468], ["Ge", 0.8781, 0.6154, 0.0423], ["Si", 0.9818, 0.2542, 0.9975], ["Ge", 0.2789, 0.9615, 0.0051], ["Si", 0.0201, 0.734, 0.0036], ["Ge", 0.2256, 0.5181, 0.0021], ["Si", 0.5196, 0.2282, 0.0], ["Ge", 0.7314, 0.0062, 0.9961], ["Si", 0.495, 0.7552, 0.0045], ["Ge", 0.7717, 0.4633, 0.9935], ["O", 0.4297, 0.0699, 0.5943], ["Tm", 0.5372, 0.7744, 0.6488], ["Tm", 0.0365, 0.0782, 0.6139], ["O", 0.6857, 0.1427, 0.577], ["Tm", 0.6086, 0.6153, 0.7463], ["Tm", 0.3745, 0.626, 0.8375], ["O", 0.9721, 0.4196, 0.6464], ["O", 0.2188, 0.4627, 0.7221], ["O", 0.7706, 0.4429, 0.8348], ["Tm", 0.8536, 0.3535, 0.8899], ["Tm", 0.8873, 0.6201, 0.832], ["O", 0.7636, 0.2005, 0.754], ["O", 0.7377, 0.4803, 0.9368], ["O", 0.2473, 0.7832, 0.5157], ["O", 0.2501, 0.4828, 0.8569], ["O", 0.0116, 0.4925, 0.7874], ["O", 0.0508, 0.9939, 0.6786], ["O", 0.6444, 0.6192, 0.4804], ["O", 0.3958, 0.8508, 0.9823], ["Tm", 0.3656, 0.8719, 0.9068], ["Tm", 0.3728, 0.0806, 0.8222], ["O", 0.2173, 0.7129, 0.6982], ["Tm", 0.8217, 0.0293, 0.5404], ["Tm", 0.625, 0.3252, 0.7183], ["O", 0.2401, 0.9943, 0.9511], ["O", 0.8548, 0.1365, 0.6457], ["O", 0.9762, 0.9867, 0.871], ["O", 0.5061, 0.9808, 0.8754], ["Tm", 0.181, 0.8463, 0.6515], ["O", 0.1661, 0.9567, 0.586], ["Tm", 0.8582, 0.833, 0.7529], ["O", 0.8086, 0.2078, 0.4978], ["O", 0.5038, 0.4793, 0.8711], ["O", 0.2864, 0.9576, 0.695], ["Tm", 0.8356, 0.8045, 0.6424], ["O", 0.4583, 0.3211, 0.5761], ["Tm", 0.1278, 0.3332, 0.6786], ["O", 0.8814, 0.3479, 0.9769], ["O", 0.908, 0.4752, 0.48], ["O", 0.9407, 0.7048, 0.6997], ["Tm", 0.8974, 0.1012, 0.712], ["O", 0.9756, 0.9629, 0.4994], ["O", 0.5748, 0.1719, 0.6796], ["Tm", 0.6032, 0.8328, 0.8285], ["Tm", 0.8232, 0.2917, 0.6072], ["O", 0.7446, 0.9772, 0.9392], ["O", 0.117, 0.4084, 0.5427], ["Tm", 0.5889, 0.1257, 0.9071], ["O", 0.47, 0.2668, 0.9523], ["O", 0.4328, 0.5513, 0.5153], ["O", 0.2042, 0.2491, 0.8852], ["O", 0.8507, 0.6348, 0.6082], ["O", 0.4823, 0.9512, 0.7838], ["O", 0.2499, 0.7338, 0.8799], ["O", 0.2444, 0.2248, 0.7927], ["Tm", 0.1333, 0.5909, 0.904], ["Tm", 0.5915, 0.3452, 0.8285], ["O", 0.1151, 0.6359, 0.9802], ["Tm", 0.61, 0.0426, 0.7452], ["O", 0.6061, 0.1249, 0.4719], ["O", 0.4669, 0.601, 0.6176], ["O", 0.9998, 0.4702, 0.8798], ["O", 0.2367, 0.9533, 0.783], ["Tm", 0.3581, 0.8225, 0.7479], ["Tm", 0.3572, 0.3291, 0.7494], ["O", 0.9948, 0.7485, 0.7907], ["O", 0.9715, 0.0108, 0.7693], ["O", 0.4936, 0.7122, 0.791], ["Tm", 0.1253, 0.3505, 0.8323], ["Tm", 0.9686, 0.3149, 0.5147], ["O", 0.7435, 0.707, 0.7856], ["O", 0.2781, 0.2086, 0.7029], ["O", 0.4582, 0.688, 0.7061], ["Tm", 0.0992, 0.6324, 0.7472], ["O", 0.7747, 0.9498, 0.6991], ["Tm", 0.3581, 0.358, 0.9011], ["O", 0.8654, 0.4253, 0.5605], ["Tm", 0.8651, 0.0833, 0.8239], ["Tm", 0.8305, 0.5435, 0.6738], ["O", 0.1265, 0.6145, 0.4646], ["Tm", 0.8841, 0.357, 0.7733], ["Tm", 0.1356, 0.8385, 0.8313], ["O", 0.0325, 0.1828, 0.9564], ["O", 0.9836, 0.6518, 0.5349], ["Tm", 0.3216, 0.6371, 0.5721], ["O", 0.0976, 0.1511, 0.4722], ["O", 0.0171, 0.2513, 0.7275], ["O", 0.4537, 0.9866, 0.5034], ["O", 0.4895, 0.7373, 0.8789], ["O", 0.3138, 0.2284, 0.5101], ["O", 0.1392, 0.7053, 0.599], ["O", 0.0044, 0.7223, 0.8777], ["Tm", 0.5156, 0.1672, 0.5435], ["O", 0.2464, 0.4852, 0.6154], ["O", 0.9416, 0.1737, 0.5636], ["Tm", 0.5334, 0.4278, 0.624], ["O", 0.5273, 0.949, 0.6841], ["O", 0.7602, 0.4634, 0.7341], ["O", 0.2509, 0.9812, 0.8664], ["O", 0.5104, 0.2061, 0.7687], ["O", 0.7481, 0.7299, 0.8758], ["O", 0.7056, 0.3946, 0.6494], ["Tm", 0.3313, 0.5665, 0.6775], ["Tm", 0.1257, 0.088, 0.9054], ["O", 0.2672, 0.4813, 0.9482], ["O", 0.4579, 0.4084, 0.6867], ["Tm", 0.0389, 0.5342, 0.5904], ["O", 0.9517, 0.2566, 0.8328], ["O", 0.6939, 0.6839, 0.6807], ["O", 0.4675, 0.2268, 0.863], ["O", 0.7752, 0.8055, 0.5098], ["O", 0.9516, 0.8154, 0.9687], ["O", 0.6207, 0.1275, 0.9841], ["O", 0.7333, 0.9591, 0.7968], ["O", 0.1681, 0.2203, 0.6214], ["Tm", 0.3365, 0.9345, 0.5583], ["Tm", 0.811, 0.6031, 0.5374], ["O", 0.5246, 0.4438, 0.7715], ["Tm", 0.1622, 0.0724, 0.7385], ["Tm", 0.0524, 0.8208, 0.5477], ["Tm", 0.673, 0.0424, 0.6409], ["O", 0.3635, 0.8068, 0.6074], ["O", 0.9213, 0.9189, 0.589], ["Tm", 0.8777, 0.8483, 0.907], ["Tm", 0.3956, 0.0913, 0.6647], ["Tm", 0.6161, 0.6127, 0.9062], ["O", 0.6757, 0.8693, 0.6119], ["Tm", 0.2604, 0.3199, 0.5731], ["O", 0.5689, 0.6797, 0.9692], ["O", 0.2408, 0.7047, 0.7901], ["O", 0.725, 0.2057, 0.8686]]}, "definitions": "The barrier for holes is the channel's valence edge less the insulator's, and that for electrons is the insulator's conduction edge less the channel's. By our own rule, the glass's valence edge passes over one filled level for every 20 anions, which in oxides usually puts it 0.2 to 0.7 eV under the highest, and with nitrogen can put it further. Its conduction edge passes over up to as many empty levels that are spread over fewer than ten atoms.", "run_times": ["r²SCAN and HSE06 on the channel's crystal in our DFT code (8 atoms): 40 s on 16 vCPUs (AMD EPYC).", "melt, quench and vibrations of the glass with PET-MAD, 6 runs (100 atoms): 1,040 to 2,305 s each on 4 vCPUs (AMD EPYC, Intel Xeon).", "r²SCAN relaxation of the glass in our DFT code, 6 runs (100 atoms): 101 to 878 s each on 16 vCPUs (AMD EPYC, Intel Xeon).", "levels of the glass in our DFT code, once with HSE06 and twice with dielectric-dependent PBE0, 6 runs (100 atoms): 205 to 472 s each on 16 vCPUs (AMD EPYC, Intel Xeon).", "melt and quench of the insulator on the channel with PET-MAD, 10 runs (219 atoms): 577 to 1,211 s each on 16 vCPUs (AMD EPYC, Intel Xeon).", "r²SCAN relaxation of the stack in our DFT code, 10 runs (219 atoms): 234 to 566 s each on 16 vCPUs (Intel Xeon)."]}